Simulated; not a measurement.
{"formula": "V3(PO4)4", "space_group": "C2/c", "property": "electric field gradients and quadrupole couplings", "method": {"name": "r²SCAN+U+rVV10 (U = 1 eV on V)", "program": "dft", "known_error": "In our tests on 74 crystals, none a known magnet or with a U, 83 quadrupole couplings lay typically 10% from the measured ones, but small ones can be far off, and in four salts with nearly degenerate d orbitals Fe's Mössbauer splittings were mostly 1.6 to 3 times too large."}, "notes": ["The gradients are for atoms at rest. Vzz is the tensor's principal value of largest size. A coupling is the size of eQVzz/h, for the isotope's tabulated quadrupole moment Q (Stone, IAEA, INDC(NDS)-0833, 2021). A site's number counts its element's sites in the structure's order.", "The gradients are those of the magnetic state, whose order, uneven filling of the orbitals or slight distortion can give a site a gradient or an asymmetry that the structure's symmetry forbids. Where it makes a site's atoms differ, the largest is given. An NQR line leaves out the hyperfine field of that order, which would split it.", "The remaining notes are on the crystal's structure and ground state.", "r²SCAN+U+rVV10 can choose the wrong magnetic order, or give one to a crystal that really has none.", "A U can give moments to a compound with one d electron that really has none, as it does the metal SrVO₃, and VO₂, whose ions really pair."], "caution": "Some of these results are doubtful; see the notes after them.", "values": {"sites": {"V1": {"Vzz_1e21_V_per_m2": -5.47, "asymmetry": 0.46, "Vzz_axis": "at 16° to its shortest bond (to O)", "isotope": "51V", "quadrupole_coupling_size_MHz": 6.87, "highest_NQR_line_MHz": 1.44}, "V2": {"Vzz_1e21_V_per_m2": 5.95, "asymmetry": 0.46, "Vzz_axis": "towards a neighbouring O", "isotope": "51V", "quadrupole_coupling_size_MHz": 7.48, "highest_NQR_line_MHz": 1.57}, "P1": {"Vzz_1e21_V_per_m2": -7.6, "asymmetry": 0.42}, "P2": {"Vzz_1e21_V_per_m2": -4.09, "asymmetry": 0.72}, "O1": {"Vzz_1e21_V_per_m2": 6.22, "asymmetry": 0.14, "isotope": "17O", "quadrupole_coupling_size_MHz": 3.85, "highest_NQR_line_MHz": 1.15}, "O2": {"Vzz_1e21_V_per_m2": 8.17, "asymmetry": 0.25, "isotope": "17O", "quadrupole_coupling_size_MHz": 5.06, "highest_NQR_line_MHz": 1.5}, "O3": {"Vzz_1e21_V_per_m2": 8.98, "asymmetry": 0.39, "isotope": "17O", "quadrupole_coupling_size_MHz": 5.56, "highest_NQR_line_MHz": 1.62}, "O4": {"Vzz_1e21_V_per_m2": 7.86, "asymmetry": 0.01, "isotope": "17O", "quadrupole_coupling_size_MHz": 4.86, "highest_NQR_line_MHz": 1.46}, "O5": {"Vzz_1e21_V_per_m2": 10.0, "asymmetry": 0.21, "isotope": "17O", "quadrupole_coupling_size_MHz": 6.21, "highest_NQR_line_MHz": 1.85}, "O6": {"Vzz_1e21_V_per_m2": 9.9, "asymmetry": 0.16, "isotope": "17O", "quadrupole_coupling_size_MHz": 6.13, "highest_NQR_line_MHz": 1.83}, "O7": {"Vzz_1e21_V_per_m2": -8.49, "asymmetry": 0.97, "isotope": "17O", "quadrupole_coupling_size_MHz": 5.26, "highest_NQR_line_MHz": 1.4}, "O8": {"Vzz_1e21_V_per_m2": -8.54, "asymmetry": 0.96, "isotope": "17O", "quadrupole_coupling_size_MHz": 5.29, "highest_NQR_line_MHz": 1.41}}}, "structure": {"cell": {"a": 18.607, "b": 6.321, "c": 10.733, "beta": 92.39}, "sites": [["V", "4c", 0.25, 0.25, 0], ["V", "8f", 0.1492, -0.0035, 0.2404], ["P", "8f", 0.0813, 0.1623, 0.9861], ["P", "8f", 0.2008, 0.5042, 0.7493], ["O", "8f", 0.0144, 0.2794, 0.9873], ["O", "8f", 0.0947, 0.0157, 0.1053], ["O", "8f", 0.0928, -0.0133, 0.3741], ["O", "8f", 0.1549, 0.2933, 0.9936], ["O", "8f", 0.155, 0.3109, 0.7271], ["O", "8f", 0.1561, 0.3011, 0.2674], ["O", "8f", 0.2424, 0.0304, 0.138], ["O", "8f", 0.2425, 0.0364, 0.8558]], "relaxed_in": "r²SCAN+U+rVV10 (U = 1 eV on V)", "starting_structure": "a calculated one from the Materials Project"}, "ground_state": {"method": "r²SCAN+U+rVV10", "program": "dft", "energy_above_hull_meV_per_atom": 123, "magnetic_order": "ferromagnetic", "kind_of_order_is_decided_in_this_method": false}, "notes_on_the_results": {"notes": ["By Löwdin's projections, V1's d orbitals hold 3.07 electrons, and dxy + dx²−y² − (dxz + dyz)/2 − dz² is +0.32, with z along the axis of Vzz; V2's d orbitals hold 3.10 electrons, and dxy + dx²−y² − (dxz + dyz)/2 − dz² is +0.47, with z along the axis of Vzz. These counts move charge from anions to cations, so they compare only between sites with like neighbours, and to about 0.03 electron. A positive imbalance makes Vzz more positive, but uneven p orbitals, which aren't counted, often outweigh it.", "Where the asymmetry is near 1, Vzz's sign and axis say little.", "The remaining notes are on the crystal's structure and ground state.", "Another structure of this formula, one from the Materials Project in space group P2_1/c, lies 93 meV per atom below the crystal.", "The magnetic order is undecided, since the lowest states are too close to rank with confidence.", "The electrons with a U may settle in several states, and this is the lowest that a search found in this cell."]}, "run_times": {"this_property": ["r²SCAN+U+rVV10 single point with electric field gradients (46 atoms, 60 k-points, spin-polarised): 1.9 min on 16 vCPUs (Intel Xeon).", "r²SCAN+U+rVV10 single point (46 atoms, 60 k-points, spin-polarised): 3.2 min on 16 vCPUs (Intel Xeon).", "Together these used 82 vCPU-minutes."]}}